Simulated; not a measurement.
{"step": "Ni(iPr-amd)2* → Ni(CH3CH(CH3)NC(CH3)NC(CH3)CH3)(iPr-amd)* + H*", "abbreviations": {"iPr-amd": "N,N'-diisopropylacetamidinate, C8H17N2"}, "face": "δ-Ni₂Si(100)", "about": "Part of a network of reactions for the thermal atomic layer deposition of Ni2Si on itself. The slab was cut from the crystal at rev-vdW-DF2's lattice (a = 5.016, b = 3.715, c = 7.040 Å), and is 6.9 Å thick, with its lowest 44% of atoms held and Ni outermost. In rev-vdW-DF2 it had the lowest surface energy, by only 1 to 3%, of 57 endings of 9 low-index faces that aren't polar, each in its smallest cell, at chemical potentials midway between those of the film's equilibria with its two neighbouring solids. In rev-vdW-DF2's tests of this slab with Cl, CO and an adatom, a finer k-mesh than the energies' moved an energy of adsorption by up to 0.007 eV (0.5%), a wider cell (where the site was the same) by 0.009 eV (0.7%), and more held layers by 0.07 eV (5.0%), where the percentages are of those energies' mean size. The film is taken to be this form of the crystal, though it may grow in another, or be amorphous.", "method": "Plane-wave PAW DFT in our DFT code. rev-vdW-DF2 made the structures and vibrations, from starts that learned potentials proposed, and r²SCAN+rVV10, optB88-vdW and RPBE are single points on those structures. optB88-vdW is close kin to rev-vdW-DF2, so their agreement shows little, and RPBE has no dispersion, so it binds large fragments too weakly. A star marks what is adsorbed. Each fragment is alone in its cell on a clean face, where a film that grows is crowded and rough. Energies are electronic, with no zero-point energy unless they say so. The slab is Ni72Si36, with its lowest 48 atoms held, in a cell of 1.57 nm² by 25 Å, with a dipole correction. Its k-mesh is 2×2 shifted for structures and 2×2 shifted for energies, which are extrapolated from a Gaussian smearing of 0.2 eV. Each energy had a search for lower electronic states. rev-vdW-DF2's also tested for a magnet, and the other methods have spin only where it found one. Wavenumbers are with the slab held still, so by the reduced mass the stretch of a bond to one of its atoms is too low, by up to about half where that atom is much the lighter. Reactants and products are each at their lowest found, and apart, from runs that aren't among those timed here. For a metal complex that any cycle doses, a whole silane, H2, O2, O3 and N2O, that is only among the forms in which it lands from the gas. Free molecules and solids were relaxed in rev-vdW-DF2 too, in cells and meshes of their own, and each method has one cutoff for them and the slab. Atoms count as bonded within 1.22 times the sum of their covalent radii plus 0.1 Å, and hollows of different stacking aren't told apart.", "search": "The learned potential PET-MAD began 18 scans and 40 guesses with the bonds half made, and refined the lowest, which it also tried at 24 other places. Another learned potential climbed from 32 copies of the lowest tops. DFT tried 4 of the lowest paths, and a lower one may exist. Moves between sites and conformers are taken to be faster than the step. One calculator jumped between all these structures, which is the likely cause of any warning on its trajectory's energy.", "known_errors": ["Against 15 barriers of small molecules on Ru, Rh, Ir and NiAl, derived from measurements (three are those of functionals that match molecular beams, one of them RPBE), the mean absolute error was 0.41 eV (46% of the mean size) in rev-vdW-DF2, 0.50 (55%) in r²SCAN+rVV10, 0.35 (39%) in optB88-vdW and 0.16 (18%) in RPBE. On average rev-vdW-DF2 put the 7 from the gas 0.56 eV (77%) too low, the 5 splittings on the surface 0.29 eV (31%) too low and the 3 recombinations 0.28 eV (22%) too high. In rev-vdW-DF2, 29 differences between them of over 0.2 eV (0.87 on average) were 58% off, and 86% had the right sign. So rev-vdW-DF2 missed our pass mark (0.2 eV and 25%, with differences under 50% off and 85% right in sign). RPBE met it. Trends between faces are barely tested. No measured case had a halogen, a precursor or a large ligand, or was on Mo or a silicide.", "In all 26 whole reactions that were checked against tabulated enthalpies (of metal halides, carbonyls and RuO₄), all four methods put the way from the gaseous precursor to the film too far uphill, by a mean 1.6 to 1.9 eV a molecule (47% to 57% of the mean size). Their spread doesn't show this error, and how it's shared among the steps is unknown.", "A random 162 steps were searched again on PET-MAD alone, about three times as hard and from another seed. In rev-vdW-DF2 its top was over 0.1 eV lower (about 14% of a typical barrier) in 24, and that much higher in 11. Only 10 of the lower ones were converged saddles that lead to the products, and those were at most 0.5 eV lower.", "As a test of the program alone, VASP made r²SCAN+rVV10 single points on the same structures for 1099 steps of smaller fragments without spin. Its barriers differed from our DFT code's by a mean 0.004 eV (0.6% of their mean size), and by at most 0.03."], "outcome": "The top is a saddle that was converged on DFT's forces, with a negative curvature along its mode. DFT relaxations from its two sides gave the structures before and after it. Those could stop at 0.05 eV/Å, so either may be a shelf and no true minimum.", "top_above_the_reactants_eV": {"rev-vdW-DF2": 0.9, "r²SCAN+rVV10": 0.92, "optB88-vdW": 0.97, "RPBE": 1.11, "range": "0.21 eV, 22% of their mean size (0.07 eV without RPBE)"}, "top_above_the_free_molecule_eV": {"rev-vdW-DF2": -2.3, "r²SCAN+rVV10": -2.71, "optB88-vdW": -2.44, "RPBE": 1.25, "range": "3.96 eV, 182% of their mean size (0.41 eV without RPBE)", "signs": "differ, but only by RPBE's"}, "reaction_energy_eV": {"rev-vdW-DF2": -0.75, "r²SCAN+rVV10": -0.74, "optB88-vdW": -0.54, "RPBE": -0.34, "range": "0.41 eV, 69% of their mean size (0.21 eV without RPBE)", "signs": "agree"}, "rates": {"about": "By transition-state theory, at kT/h over the highest in free energy of the top and the two sides, with no tunnelling, diffusion or count of equivalent paths. Where two fragments meet, a constant is per site, and is to be multiplied by both coverages. The adsorbate's atoms vibrate harmonically on a rigid slab, with imaginary modes and those under 50 cm⁻¹ raised to that, which understates the entropy of what is loosely bound.", "°C": [200, 300, 400], "forward": {"rev-vdW-DF2_zero_point_change_to_the_top_eV": -0.17, "rev-vdW-DF2_prefactor_over_the_top_at_300_°C_per_s": "1.9e+12", "log10_rate_constant_per_s": {"rev-vdW-DF2": [4.4, 5.8, 6.9], "r²SCAN+rVV10": [4.2, 5.7, 6.7], "optB88-vdW": [3.7, 5.2, 6.3], "RPBE": [2.2, 4.0, 5.3], "range": [2.2, 1.8, 1.6], "range_without_RPBE": [0.7, 0.6, 0.6]}}, "backward": {"rev-vdW-DF2_zero_point_change_to_the_top_eV": 0.01, "rev-vdW-DF2_prefactor_over_the_top_at_300_°C_per_s": "8.6e+12", "log10_rate_constant_per_s": {"rev-vdW-DF2": [-4.8, -1.7, 0.5], "r²SCAN+rVV10": [-4.9, -1.7, 0.5], "optB88-vdW": [-3.3, -0.4, 1.6], "RPBE": [-2.7, 0.1, 2.0], "range": [2.2, 1.8, 1.5], "range_without_RPBE": [1.6, 1.3, 1.1]}}, "from_the_gas": {"about": "Of an ideal gas that is trapped at every collision, and then either leaves or takes this step, on 15 sites a nm².", "collisions_per_site_and_s_at_10_Pa": [4400.0, 4000.0, 3700.0], "log10_chance_per_collision": {"rev-vdW-DF2": [0.0, 0.0, 0.0], "r²SCAN+rVV10": [0.0, 0.0, 0.0], "optB88-vdW": [0.0, 0.0, 0.0], "RPBE": [-21.8, -19.6, -18.0], "range": [21.8, 19.6, 18.0], "range_without_RPBE": [0.0, 0.0, 0.0]}}}, "in_rev-vdW-DF2": {"apart": {"Ni(iPr-amd)2*": "N to 1 Ni (×2)", "Ni(CH3CH(CH3)NC(CH3)NC(CH3)CH3)(iPr-amd)*": "Ni to 3 Ni and 2 Si; C to 1 Ni; N to 1 Ni (×4)", "H*": "H to 2 Ni"}, "along_the_path": {"before": {"eV_against_the_top_on_the_structures_mesh": -0.76, "parting_C19–H20_Å": 1.11, "bonded": "N to 1 Ni (×2)"}, "top": {"eV_against_the_top_on_the_structures_mesh": 0.0, "parting_C19–H20_Å": 1.7, "bonded": "C to 1 Ni; N to 1 Ni (×2); H to 1 Ni and 1 Si"}, "after": {"eV_against_the_top_on_the_structures_mesh": -0.08, "parting_C19–H20_Å": 2.18, "bonded": "C to 1 Ni; N to 1 Ni (×2); H to 1 Ni and 1 Si"}}, "at_the_top": {"bonds_to_the_slab_Å": {"C6–Ni(s)": [2.12], "N7–Ni(s)": [1.99], "H20–Ni(s)": [1.64], "H20–Si(s)": [1.9], "N45–Ni(s)": [1.96]}, "own_bonds_Å": {"C2–C6": 1.51, "Ni1–N7": 2.02, "C6–N7": 1.39, "N7–C8": 1.5, "C8–C10": 1.52, "C8–C14": 1.53, "Ni1–N18": 1.94, "C6–N18": 1.4, "N18–C19": 1.34, "C19–C21": 1.5, "C19–C25": 1.52, "C29–C33": 1.5, "Ni1–N34": 1.97, "C33–N34": 1.3, "N34–C35": 1.47, "C35–C37": 1.53, "C35–C41": 1.53, "Ni1–N45": 1.96, "C33–N45": 1.41, "N45–C46": 1.5, "C46–C48": 1.53, "C46–C52": 1.53}, "bader_charge_e": -0.16, "bader_charges_e": {"Ni1": 0.8, "C2": 0.02, "C6": 0.67, "N7": -1.0, "C8": 0.32, "C10": 0.01, "C14": 0.02, "N18": -1.13, "C19": 0.5, "C21": 0.03, "C25": 0.02, "C29": 0.0, "C33": 0.95, "N34": -1.13, "C35": 0.35, "C37": 0.01, "C41": 0.02, "N45": -0.99, "C46": 0.32, "C48": 0.01, "C52": 0.0}, "work_function_eV": {"clean": 4.96, "with_it": 3.43}, "d_band_centre_of_the_bonded_atoms_when_clean_eV": -1.44, "largest_move_of_a_slab_atom_Å": 0.24, "wavenumbers_cm-1": "446i 39 46 57 66 83 89 96 112 119 123 130 130 139 149 152 158 166 167 177 188 204 207 218 229 240 247 253 265 268 275 279 293 297 299 313 319 321 358 360 385 401 404 414 424 427 455 483 495 498 565 581 601 636 672 683 737 775 778 788 791 853 855 886 891 898 900 914 920 924 925 931 954 962 965 984 992 995 1014 1052 1090 1099 1105 1107 1112 1120 1138 1151 1153 1178 1216 1234 1254 1279 1293 1302 1307 1324 1325 1331 1337 1340 1344 1346 1348 1354 1360 1361 1363 1366 1393 1397 1403 1406 1413 1419 1421 1425 1426 1428 1431 1432 1437 1440 1443 1448 1451 1455 1456 1459 1475 1597 2832 2891 2903 2914 2923 2927 2934 2934 2937 2948 2957 2963 2986 2989 2992 2996 2996 3003 3008 3010 3013 3016 3018 3023 3023 3026 3030 3034 3043 3045 3049 3052 3054", "structure_Å": "Ni1 0.00 0.00 2.36; C2 -3.37 2.02 2.55; H3 -3.23 3.10 2.43; H4 -4.21 1.74 1.91; H5 -3.64 1.82 3.60; C6 -2.11 1.27 2.16; N7 -0.84 1.83 2.16; C8 -0.70 3.17 2.82; H9 -1.49 3.80 2.38; C10 0.61 3.89 2.53; H11 0.46 4.97 2.70; H12 0.92 3.77 1.48; H13 1.42 3.56 3.19; C14 -0.93 3.07 4.33; H15 -0.12 2.52 4.82; H16 -0.95 4.09 4.75; H17 -1.88 2.58 4.58; N18 -1.94 -0.10 2.39; C19 -2.89 -1.05 2.36; H20 -3.11 -1.22 0.68; C21 -2.45 -2.45 2.65; H22 -2.36 -2.59 3.75; H23 -3.19 -3.17 2.28; H24 -1.49 -2.67 2.17; C25 -4.36 -0.79 2.65; H26 -4.84 -0.09 1.95; H27 -4.48 -0.41 3.68; H28 -4.90 -1.74 2.56; C29 3.42 -1.86 2.81; H30 3.34 -2.95 2.77; H31 3.90 -1.58 3.77; H32 4.10 -1.53 2.00; C33 2.09 -1.19 2.65; N34 0.91 -1.62 2.98; C35 0.65 -2.87 3.73; H36 -0.40 -2.79 4.03; C37 0.79 -4.12 2.85; H38 0.20 -4.03 1.93; H39 0.43 -5.00 3.40; H40 1.83 -4.31 2.55; C41 1.45 -2.96 5.03; H42 2.51 -3.20 4.87; H43 1.38 -2.02 5.60; H44 1.03 -3.76 5.66; N45 1.93 0.09 2.08; C46 2.70 1.19 2.75; H47 2.31 2.09 2.25; C48 2.37 1.23 4.25; H49 1.29 1.14 4.42; H50 2.73 2.17 4.69; H51 2.86 0.40 4.78; C52 4.22 1.20 2.56; H53 4.59 2.19 2.89; H54 4.73 0.44 3.16; H55 4.51 1.09 1.51; Ni(s) -1.36 1.74 0.24; Si(s) -2.52 -0.09 -0.73; Ni(s) -3.74 -2.02 -0.61; Ni(s) 1.83 -0.13 0.13"}}, "notes": ["Ni(iPr-amd)2* is taken as it lands from the gas, with no full bond from its Ni to the slab. A form with one may be much lower, and may be the one in which it lands on another face.", "Whatever has over nine atoms other than H is in a wider cell than the rest. Each energy is taken against its own cell's clean slab.", "In RPBE the reactant lies above the free molecule at this structure, so that method's rates here mean little."], "run_times": ["a search for a fragment's poses with the learned potential PET-MAD (163 atoms): 4,094 s on 16 vCPUs (Intel Xeon).", "a search for a step's saddles with the learned potential PET-MAD (163 atoms): 1,249 s on 16 vCPUs (AMD EPYC).", "rev-vdW-DF2 search for a saddle and its ends in our DFT code, with the learned potential PET-MAD choosing the steps, 2 runs (163 atoms): 3,087 to 4,483 s each on 16 vCPUs (Intel Xeon).", "rev-vdW-DF2 relaxation of a slab in our DFT code (108 atoms): 70 s on 16 vCPUs (AMD EPYC).", "rev-vdW-DF2 single point on a slab in our DFT code, with a search for lower electronic states, 3 runs (108 to 163 atoms): 65 to 739 s each on 16 vCPUs (AMD EPYC).", "r²SCAN+rVV10 single point on a slab in our DFT code, with a search for lower electronic states, 2 runs (108 to 163 atoms): 272 to 789 s each on 16 vCPUs (AMD EPYC, Intel Xeon).", "optB88-vdW single point on a slab in our DFT code, with a search for lower electronic states, 2 runs (108 to 163 atoms): 76 to 88 s each on 16 vCPUs (AMD EPYC).", "RPBE single point on a slab in our DFT code, with a search for lower electronic states, 2 runs (108 to 163 atoms): 70 to 152 s each on 16 vCPUs (AMD EPYC, Intel Xeon).", "searches for saddles and their ends with a learned potential, and not DFT (163 atoms): 44 s on one shared H100.", "rev-vdW-DF2 force constants of an adsorbate by finite differences in our DFT code, 10 runs (163 atoms): 872 to 3,053 s each on 16 vCPUs (AMD EPYC, Intel Xeon)."]}